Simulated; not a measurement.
{"formula": "La4Y11S22", "space_group": "C2/m", "property": "electric field gradients and quadrupole couplings", "method": {"name": "r²SCAN", "program": "dft", "known_error": "In our tests on 74 crystals, 83 quadrupole couplings of various elements lay typically 10% from the measured ones, and within 25% four times in five, though small ones can be far off."}, "notes": ["The gradients are for atoms at rest. Vzz is the tensor's principal value of largest size. A coupling is the size of eQVzz/h, for the isotope's tabulated quadrupole moment Q (Stone, IAEA, INDC(NDS)-0833, 2021). A site's number counts its element's sites in the structure's order."], "caution": "Some of these results are doubtful; see the notes after them.", "structure": {"cell": {"a": 39.468, "b": 3.992, "c": 11.433, "beta": 91.72}, "sites": [["La", "4i", 0.1046, 0, 0.0105], ["La", "4i", 0.3672, 0, 0.349], ["Y", "2a", 0, 0, 0], ["Y", "4i", 0.0701, 0, 0.3597], ["Y", "4i", 0.2025, 0, 0.9413], ["Y", "4i", 0.2637, 0, 0.3518], ["Y", "4i", 0.3418, 0, 0.7001], ["Y", "4i", 0.4618, 0, 0.2707], ["S", "4i", 0.0079, 0, 0.2406], ["S", "4i", 0.0874, 0, 0.7525], ["S", "4i", 0.1354, 0, 0.4509], ["S", "4i", 0.1688, 0, 0.1504], ["S", "4i", 0.1893, 0, 0.6905], ["S", "4i", 0.2551, 0, 0.1192], ["S", "4i", 0.2799, 0, 0.5901], ["S", "4i", 0.3499, 0, 0.0927], ["S", "4i", 0.4069, 0, 0.788], ["S", "4i", 0.4429, 0, 0.4926], ["S", "4i", 0.4534, 0, 0.0312]], "relaxed_in": "r²SCAN", "starting_structure": "a calculated one from the Materials Project"}, "values": {"sites": {"La1": {"Vzz_1e21_V_per_m2": -3.4, "asymmetry": 0.13, "Vzz_axis": "towards a neighbouring S", "isotope": "139La", "quadrupole_coupling_size_MHz": 17.0, "highest_NQR_line_MHz": 3.63}, "La2": {"Vzz_1e21_V_per_m2": 3.3, "asymmetry": 0.92, "Vzz_axis": "along a", "isotope": "139La", "quadrupole_coupling_size_MHz": 16.4, "highest_NQR_line_MHz": 3.19}, "Y1": {"Vzz_1e21_V_per_m2": 1.56, "asymmetry": 0.15}, "Y2": {"Vzz_1e21_V_per_m2": 2.11, "asymmetry": 0.6}, "Y3": {"Vzz_1e21_V_per_m2": -3.3, "asymmetry": 0.27}, "Y4": {"Vzz_1e21_V_per_m2": 2.92, "asymmetry": 0.91}, "Y5": {"Vzz_1e21_V_per_m2": 2.16, "asymmetry": 0.43}, "Y6": {"Vzz_1e21_V_per_m2": -4.3, "asymmetry": 0.83}, "S1": {"Vzz_1e21_V_per_m2": -0.98, "asymmetry": 0.58, "isotope": "33S", "quadrupole_coupling_size_MHz": 1.65, "highest_NQR_line_MHz": 0.869}, "S2": {"Vzz_1e21_V_per_m2": -2.58, "asymmetry": 0.34, "isotope": "33S", "quadrupole_coupling_size_MHz": 4.32, "highest_NQR_line_MHz": 2.2}, "S3": {"Vzz_1e21_V_per_m2": -2.61, "asymmetry": 0.14, "isotope": "33S", "quadrupole_coupling_size_MHz": 4.39, "highest_NQR_line_MHz": 2.2}, "S4": {"Vzz_1e21_V_per_m2": -1.44, "asymmetry": 0.83, "isotope": "33S", "quadrupole_coupling_size_MHz": 2.41, "highest_NQR_line_MHz": 1.34}, "S5": {"Vzz_1e21_V_per_m2": -1.95, "asymmetry": 0.38, "isotope": "33S", "quadrupole_coupling_size_MHz": 3.27, "highest_NQR_line_MHz": 1.67}, "S6": {"Vzz_1e21_V_per_m2": 0.81, "asymmetry": 0.3, "isotope": "33S", "quadrupole_coupling_size_MHz": 1.35, "highest_NQR_line_MHz": 0.685}, "S7": {"Vzz_1e21_V_per_m2": -0.76, "asymmetry": 0.99, "isotope": "33S", "quadrupole_coupling_size_MHz": 1.28, "highest_NQR_line_MHz": 0.736}, "S8": {"Vzz_1e21_V_per_m2": -2.55, "asymmetry": 0.02, "isotope": "33S", "quadrupole_coupling_size_MHz": 4.28, "highest_NQR_line_MHz": 2.14}, "S9": {"Vzz_1e21_V_per_m2": -3.06, "asymmetry": 0.06, "isotope": "33S", "quadrupole_coupling_size_MHz": 5.14, "highest_NQR_line_MHz": 2.57}, "S10": {"Vzz_1e21_V_per_m2": 2.03, "asymmetry": 0.76, "isotope": "33S", "quadrupole_coupling_size_MHz": 3.41, "highest_NQR_line_MHz": 1.86}, "S11": {"Vzz_1e21_V_per_m2": -2.38, "asymmetry": 0.1, "isotope": "33S", "quadrupole_coupling_size_MHz": 3.99, "highest_NQR_line_MHz": 2.0}}}, "ground_state": {"method": "r²SCAN", "program": "dft", "energy_above_hull_meV_per_atom": 0, "magnetic_order": "none"}, "notes_on_the_results": {"notes": ["At Y1, Y2, Y3, Y4, Y5, Y6, S1, S2, S3, S4, S5, S6, S7, S8, S9, S10 and S11, a coarser mesh of k-points may change the gradient by up to a quarter, or by 0.04 × 10²¹ V/m² where it is small.", "Where the asymmetry is near 1, Vzz's sign and axis say little.", "The remaining notes are on the crystal's structure and ground state.", "The ground state's Fermi level lies about 0.5 eV above a gap of about 1.3 eV, with 1 electron between them for every 37 atoms."]}, "run_times": {"this_property": ["r²SCAN single point with electric field gradients, 2 runs (37 atoms): 27 s (75 k-points) and 50 s (150 k-points) on 16 vCPUs (AMD EPYC)."]}}